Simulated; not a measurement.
{"formula": "ThHf2N4", "space_group": "Cmcm", "property": "relaxed structure and formation energy", "method": {"name": "r²SCAN", "program": "our DFT code", "known_error": "On compounds other than oxides and halides in our tests, it missed measured formation enthalpies by 0.06 eV per atom and volumes by 1.6% on average. Its competing phases and elements may have used any of our builds. Put on one zero, their energies agreed within 0.13 meV per atom in nine of ten, but about one magnetic run in fifty ended in another state."}, "notes": ["A learned potential took the relaxation's first steps, and DFT finished it. No distortion of lower symmetry was looked for, except any that an order of spins or orbitals brings, so the crystal may be unstable against one.", "The values with spin–orbit coupling rest on a further run, with no atom moved. All the others leave it out. In our tests on ThN and ThTe, the coupling raised the formation energy by 0.01 eV per atom in our DFT code, but by 0.06 and 0.03 in VASP.", "The hull is built from a list of measured and predicted phases of these elements, in the same method. Most of those were relaxed by a learned potential and then loosely by DFT, which in a few left the potential's cell as it was.", "In our tests the cohesive energies of 22 transition metals missed by 0.4 eV per atom on average, and a compound carries its elements' errors in proportion.", "In our tests the cohesive energies of Th to Cm missed by up to 1 eV per atom.", "A label such as N1 counts that element's sites, in the structure's order.", "The formation energy is relative to fcc Th, hcp Hf and N₂ molecules.", "Our list of phases has no other structure of this formula, so none was compared.", "Thorium has no stable isotope, so this crystal is radioactive."], "caution": "Some of these results are doubtful; see the notes after them.", "values": {"formation_energy_eV_per_atom": -1.902, "energy_above_hull_meV_per_atom": 0, "cohesive_energy_eV_per_atom": 7.3, "band_gap_eV": 0.0, "states_at_fermi_level_per_eV_per_atom": 0.016, "unenhanced_sommerfeld_coefficient_mJ_per_K2_per_mol_of_atoms": 0.04, "density_g_per_cm3": 11.52, "volume_Å3_per_atom": 13.29, "magnetic_order": "none", "formation_energy_with_spin_orbit_eV_per_atom": -1.9, "band_gap_with_spin_orbit_eV": 0.0, "states_at_fermi_level_with_spin_orbit_per_eV_per_atom": 0.016, "dimensions_of_bonding": 3, "is_polar": false, "nearest_neighbours_Å": {"Hf–N": 2.16, "Th–N": 2.34}, "neighbours": {"Th": "8 N (2 at 2.34, 4 at 2.57 and 2 at 2.93 Å), 2 Th at 3.26 Å and 10 Hf (2 at 3.36, 4 at 3.64 and 4 at 3.78 Å) [1 more N at 3.63 Å]", "Hf": "6 N at 2.16 to 2.28 Å, 5 Hf (1 at 3.19, 2 at 3.26 and 2 at 3.29 Å) and 5 Th (1 at 3.36, 2 at 3.64 and 2 at 3.78 Å) [HfN₆ octahedron, angles 83 to 95°]", "N1": "4 Hf at 2.28 Å and 2 Th at 2.93 Å", "N2": "2 Hf at 2.16 Å and 2 Th at 2.34 Å", "N3": "3 Hf (1 at 2.19 and 2 at 2.21 Å) and 2 Th at 2.57 Å"}, "lowest_mixture_of_other_formulas": [{"formula": "Hf3N4", "space_group": "Pnma", "share_of_atoms": 0.667, "formation_energy_eV_per_atom": -1.873, "structure_is_from": "the Materials Project"}, {"formula": "Th3N4", "space_group": "R-3m", "share_of_atoms": 0.333, "formation_energy_eV_per_atom": -1.84, "structure_is_from": "the Materials Project"}], "energy_above_that_mixture_meV_per_atom": -40}, "structure": {"cell": {"a": 3.259, "b": 10.634, "c": 10.735}, "sites": [["Th", "4c", 0, 0.1096, 0.25], ["Hf", "8f", 0, 0.3661, 0.067], ["N", "4a", 0, 0, 0], ["N", "4c", 0, 0.4514, 0.25], ["N", "8f", 0, 0.2666, 0.6119]], "relaxed_in": "r²SCAN", "before_relaxation": {"source": "a calculated one from the Open Quantum Materials Database", "space_group": "Cmcm", "cell": {"a": 3.254, "b": 10.619, "c": 10.7}, "sites": [["Th", "4c", 0, 0.1097, 0.25], ["Hf", "8f", 0, 0.3662, 0.0668], ["N", "4a", 0, 0, 0], ["N", "4c", 0, 0.4512, 0.25], ["N", "8f", 0, 0.2665, 0.6125]]}}, "notes_on_the_results": {"notes": ["The states at the Fermi level are averaged over about 0.1 eV. The mesh of k-points doesn't resolve so few, so they and the Sommerfeld coefficient are only rough.", "Through its 8 N, Th shares faces with 2 Th, edges with 10 Hf, and corners with 2 Th and 4 Hf. Through its 6 N, Hf shares edges with 5 Th and 5 Hf, and corners with 2 Th and 3 Hf (Hf–N–Hf 130 to 180°).", "The relaxed crystal is itself among the listed phases, one from OQMD.", "No lower state came from starting with parallel spins.", "Any gap is under 0.05 eV, as the valence and conduction bands touch or nearly do.", "With spin–orbit coupling it has no gap, as the valence and conduction bands overlap by at least 0.02 eV. Without it there is none, as they touch.", "Its bands, in r²SCAN, touch or overlap only slightly, and that functional can close a real gap."]}, "run_times": {"relaxation_and_ground_state": ["The learned potential PET-MAD, first guess at the structure, which DFT may not use (14 atoms): 16 s on 4 vCPUs (AMD EPYC).", "Our DFT code, r²SCAN single point, 5 runs (14 atoms): from 8 s (192 k-points, light settings) to 26 s (450 k-points) on 4 vCPUs, summing to 1.7 min.", "Our DFT code, r²SCAN relaxation (14 atoms, 216 k-points, 6 steps): 54 s on 4 vCPUs (Intel Xeon Platinum 8488C).", "Our DFT code, r²SCAN single point with band energies, 3 runs (14 atoms, 240 k-points): from 37 s (bands at 241 k-points) to 3.8 min (bands at 666 k-points) on 4 vCPUs, summing to 5.1 min.", "Our DFT code, r²SCAN single point with density of states (14 atoms, 96 k-points, 768-point k-mesh for the density of states): 30 s on 4 vCPUs (Intel Xeon 6975P-C).", "Our DFT code, r²SCAN+SOC single point with density of states (14 atoms, 96 k-points, 768-point k-mesh for the density of states): 90 s on 4 vCPUs (Intel Xeon Platinum 8488C).", "Our DFT code, r²SCAN+SOC single point with band energies (14 atoms, 96 k-points, bands at 12 k-points): 28 s on 4 vCPUs (AMD EPYC 9R45).", "Together these used 42 vCPU-minutes."]}}